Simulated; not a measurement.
{"formula": "Co3Ge", "space_group": "Fm-3m", "property": "Bader charges", "method": {"name": "r²SCAN, with Bader's analysis of the density", "program": "our DFT code", "known_error": "In our tests on over 100 crystals, our DFT code's and VASP's mean charges of an element differed by 0.01 e in the median, and by about 0.3 e at most, in perchlorates, where our DFT code's match a calculation with all the electrons."}, "notes": ["Sites are numbered by element in the order of the structure's list, and are given only where an element's atoms differ by 0.05 e or more.", "A Bader charge is not an oxidation state: in a salt it's usually smaller, and in an alloy it also counts how the atoms share the space.", "Our own script averages the atoms' charges, and gives any maximum of the density on a bond between two like atoms of a non-metal or metalloid to those atoms.", "Electrons between the atoms, as in an electride, count as an atom's unless the density has a maximum there.", "The remaining notes are on the crystal's structure and ground state.", "r²SCAN puts the magnetic metals Cr, Fe and Co too low in energy beside many of their compounds, so one that has been made can seem unstable, most of all where that element is among its competing phases.", "r²SCAN can give a metal moments that are too large, or that the real one lacks, and can choose the wrong order."], "caution": "The crystal's structure or ground state is in some doubt; see the notes after the results.", "structure": {"cell": {"a": 5.652}, "sites": [["Co", "4a", 0, 0, 0], ["Co", "8c", 0.25, 0.25, 0.25], ["Ge", "4b", 0.5, 0.5, 0.5]], "relaxed_in": "r²SCAN", "starting_structure": "a calculated one from the Alexandria database"}, "values": {"mean_charges_e": {"Co": 0.0, "Ge": -0.01}, "charges_of_unlike_sites_e": {"Co1": 0.15, "Co2": -0.07}, "mean_basin_volumes_Å3": {"Co": 10.8, "Ge": 12.9}}, "ground_state": {"method": "r²SCAN", "program": "our DFT code", "energy_above_hull_meV_per_atom": 34, "magnetic_order": "ferromagnetic"}, "notes_on_the_results": {"notes": ["The remaining notes are on the crystal's structure and ground state.", "The crystal's relaxation moved far from the starting structure.", "The crystal's relaxation began in space group I4/mmm with 4 atoms in the primitive cell, and ended within 0.03 Å of the higher symmetry of space group Fm-3m.", "Learned potentials relaxed some other structures of this formula and put them higher, and DFT didn't calculate them, so one may still be lower."]}, "run_times": {"this_property": ["Our DFT code, r²SCAN single point with Bader charges (4 atoms, 17×17×17 k-mesh, spin-polarised): 36 s on 4 vCPUs (AMD EPYC)."]}}